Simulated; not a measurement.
{"formula": "RbPu2O7", "space_group": "Imma", "property": "refractive index and optical absorption", "method": {"name": "r²SCAN by independent particles, moved to HSE06's gap, without excitons, local fields, phonons or spin–orbit coupling", "program": "dft", "known_error": "We have no test on magnets, and in our tests on 54 other crystals with direct gaps over 1.2 eV, it missed the refractive index measured below the gap by 3% on average."}, "notes": ["Spin–orbit coupling, which is left out, splits a partly filled f shell, and may change the gap and this spectrum markedly.", "The onsets share the error of HSE06's gap. We have no test on such magnets, and in our tests on four magnetic dioxides of actinides HSE06 missed the measured gap by 0.3 eV on average.", "Coordinates of k are in the reciprocal axes of the conventional cell.", "The remaining notes are on the crystal's structure and ground state.", "A partly filled 5f shell has several states in r²SCAN, and a calculation can end in one that is up to 0.1 eV per atom above the lowest, with another gap and another ranking of the magnetic orders. An order of the 5f electrons can distort a crystal far more here than it really does: in our tests it strained a cubic one by 3.5%.", "r²SCAN puts the filled 5f levels of plutonium too high and the empty ones too low, so the real gap may be much wider than r²SCAN's, as it was by 1.5 to 2 eV in our tests of three dioxides.", "The ground state's two gaps alone don't show whether spin–orbit coupling has inverted the bands.", "With spin–orbit coupling a gap in r²SCAN is usually too narrow, unless the bands are inverted, so it needn't be nearer the real one than the gap without.", "r²SCAN can choose the wrong magnetic order, or give one to a crystal that really has none."], "caution": "Some of these results are doubtful; see the notes after them.", "structure": {"cell": {"a": 6.228, "b": 8.331, "c": 13.085}, "sites": [["Rb", "4a", 0, 0, 0], ["Pu", "4e", 0, 0.25, 0.3365], ["Pu", "4e", 0, 0.25, 0.6563], ["O", "4e", 0, 0.25, 0.4997], ["O", "8h", 0, 0.0151, 0.3352], ["O", "8i", 0.2066, 0.25, 0.1549], ["O", "8i", 0.2105, 0.25, 0.8478]], "relaxed_in": "r²SCAN", "starting_structure": "a calculated one from the Alexandria database"}, "values": {"refractive_index_at_long_wavelengths": 2.2, "electronic_permittivity": 4.85, "refractive_index_at_589_nm": 2.4, "refractive_index_at_589_nm_by_polarisation": {"along a": 2.35, "along b": 2.52, "along c": 2.31}, "birefringence_at_long_wavelengths": 0.219, "birefringence_at_589_nm": 0.207, "abbe_number": null, "onset_of_direct_absorption_at_1_per_μm_eV": 2.58, "onset_above_band_gap_eV": 0.39, "onset_of_direct_absorption_at_10_per_μm_eV": 2.89, "direct_absorption_at_589_nm_per_μm": 0, "efficiency_of_an_ideal_solar_cell_0.5_μm_thick_by_direct_absorption_percent": 10.6}, "ground_state": {"method": "r²SCAN", "program": "dft", "energy_above_hull_meV_per_atom": 118, "magnetic_order": "ferromagnetic", "kind_of_order_is_decided_in_this_method": false}, "notes_on_the_results": {"notes": ["Every transition is moved up by 1.65 eV, which makes the least direct gap 2.23 eV, as in HSE06. The band gap in HSE06 is 2.20 eV, and without phonons nothing is absorbed between the two.", "The transition across r²SCAN's least direct gap, at a point near k = (0.37, 0, 0.08), is forbidden or nearly so: its Kane energy 2|p|²/m is under 0.01 eV. No transition at that point up to 3.0 eV higher has a mean Kane energy of 1 eV.", "Direct absorption that is under 1 per μm, but can still matter in a thick piece, begins at the least direct gap of 2.23 eV.", "Some polarisation reaches 1 per μm at 2.52 eV, and at 2.61 eV all of them do, a spread of 0.09 eV. By axis, it is first reached at 2.60 eV along a, 2.61 eV along b and 2.52 eV along c.", "Up to 9 eV, the mean ε₂, smoothed by 0.1 eV, has peaks of 4.3 at 3.1 eV, 3.9 at 3.8 eV, 3.6 at 4.7 eV and 3.5 at 7.6 eV.", "The mean index rises by 0.2898 from 656 to 486 nm, for an Abbe number of 4.8, which doesn't count, since the crystal absorbs at or near those wavelengths.", "Sunlight (AM1.5G) offers 10.7 mA/cm² above the band gap of 2.20 eV, of which a film 500 nm thick on a mirror, with no reflection at its front, absorbs 6.1. With only the radiative loss of a perfect absorber with that gap, a film's efficiency would be 10.6%. That is as uncertain as the absorption near the edge.", "The shift exceeds the gap that it corrects, so the strength of the absorption near the edge is uncertain. Where that absorption is strong, the index is uncertain too, even at long wavelengths. In a magnet one shift for all transitions is crude, and those within an ion's own shell, which colour many such crystals, are missing. With Pu, spin–orbit coupling could lower the edge by anything from almost nothing to about 1.2 eV, and no value from this spectrum is corrected for that. If p, d or f levels of Pu form a band edge, spin–orbit coupling mixes them, which can brighten a weak or forbidden transition, though not one that parity forbids, and can shrink the spread between polarisations. r²SCAN misplaces the f levels of Pu, so the transitions from or to them are unreliable.", "The remaining notes are on the crystal's structure and ground state.", "The crystal's relaxation began in space group Cmmm with 10 atoms in the primitive cell, and didn't keep that symmetry.", "The ground state's moments on plutonium are the spins alone, without the orbital moments that spin–orbit coupling brings. The real moments on plutonium, and their order, may be quite different, or they may vanish.", "The magnetic order is undecided, since an order that lay near or below parallel spins in rougher runs has no final run on this structure."]}, "run_times": {"this_property": ["HSE06 single point with band energies, 2 runs (20 atoms, 32 k-points, bands at 5 k-points, spin-polarised): 11 to 14 min each on 16 vCPUs (Intel Xeon).", "PBEsol+U single point, 2 runs (20 atoms, 12 k-points, spin-polarised): 72 s to 1.8 min each on 4 vCPUs (Intel Xeon).", "PBEsol+U search for the lowest filling of the orbitals (20 atoms, 12 k-points, spin-polarised, light settings): 13 min on 4 vCPUs (Intel Xeon).", "r²SCAN single point with independent-particle optics, 2 runs (20 atoms, 120 k-points, spin-polarised): 66 s (1 k-point for the optics, 75 empty bands) and 15 min (117 empty bands, k·p interpolation between the k-points) on 16 vCPUs.", "Together these used 12 vCPU-hours."]}}